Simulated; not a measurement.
{"formula": "Ag5GeO4", "space_group": "P2_1/c", "property": "relaxed structure and formation energy", "method": {"name": "r²SCAN", "program": "dft", "known_error": "On oxides and halides in our tests, it missed measured formation enthalpies by 0.07 eV per atom and volumes by 1% on average. Its competing phases and elements may have used any of our builds. Put on one zero, their energies agreed within 0.13 meV per atom in nine of ten, but about one magnetic run in fifty ended in another state."}, "notes": ["The hull is built from a list of measured and predicted phases of these elements, in the same method. Most of those were relaxed by a learned potential and then loosely by DFT, which in a few left the potential's cell as it was.", "In our tests the cohesive energies of 22 transition metals missed by 0.4 eV per atom on average, and a compound carries its elements' errors in proportion.", "A label such as Ag1 counts that element's sites, in the structure's order.", "The formation energy is relative to fcc Ag, diamond Ge and O₂ molecules.", "Our list of phases has no other structure of this formula, so none was compared.", "r²SCAN puts Cu's and Ag's filled d levels too high, so such a compound's gap is typically 0.8 to 1.5 eV too narrow, and can close."], "structure": {"cell": {"a": 6.431, "b": 9.896, "c": 11.027, "beta": 123.98}, "sites": [["Ag", "4e", 0.0716, 0.0843, 0.4106], ["Ag", "4e", 0.2003, 0.6219, 0.4252], ["Ag", "4e", 0.3237, 0.094, 0.8023], ["Ag", "4e", 0.3473, 0.125, 0.0584], ["Ag", "4e", 0.4007, 0.6443, 0.1175], ["Ge", "4e", 0.2468, 0.6133, 0.7587], ["O", "4e", 0.0817, 0.7092, 0.5957], ["O", "4e", 0.1141, 0.6406, 0.861], ["O", "4e", 0.2198, 0.0624, 0.2227], ["O", "4e", 0.4327, 0.1553, 0.6424]], "relaxed_in": "r²SCAN", "before_relaxation": {"source": "a measured one from the Crystallography Open Database", "space_group": "P2_1/c", "cell": {"a": 6.369, "b": 9.91, "c": 11.088, "beta": 123.66}, "sites": [["Ag", "4e", 0.0954, 0.0983, 0.4049], ["Ag", "4e", 0.2012, 0.6222, 0.4289], ["Ag", "4e", 0.3136, 0.0956, 0.8014], ["Ag", "4e", 0.3475, 0.1246, 0.0612], ["Ag", "4e", 0.39, 0.6391, 0.112], ["Ge", "4e", 0.2512, 0.6132, 0.759], ["O", "4e", 0.0866, 0.7065, 0.5958], ["O", "4e", 0.1191, 0.6425, 0.8607], ["O", "4e", 0.2255, 0.0629, 0.2247], ["O", "4e", 0.4252, 0.1551, 0.644]]}}, "values": {"formation_energy_eV_per_atom": -0.651, "energy_above_hull_meV_per_atom": 0, "cohesive_energy_eV_per_atom": 3.61, "band_gap_eV": 0.97, "gap_is_direct": false, "least_direct_gap_eV": 1.06, "density_g_per_cm3": 7.72, "volume_Å3_per_atom": 14.55, "magnetic_order": "none", "dimensions_of_bonding": 3, "is_polar": false, "nearest_neighbours_Å": {"Ge–O": 1.76, "Ag–O": 2.22}, "neighbours": {"Ag1": "4 O (3 at 2.25 to 2.41 and 1 at 2.73 Å) and 5 Ag at 2.90 to 3.11 Å", "Ag2": "3 O (1 at 2.32, 1 at 2.43 and 1 at 2.54 Å) and 6 Ag at 2.73 to 3.11 Å", "Ag3": "2 O at 2.31 and 2.39 Å (96° apart) and 6 Ag at 2.76 to 2.98 Å", "Ag4": "3 O (1 at 2.31, 1 at 2.44 and 1 at 2.45 Å) and 5 Ag at 2.73 to 2.99 Å", "Ag5": "5 O (3 at 2.22 to 2.41 and 2 at 2.97 to 2.99 Å) and 5 Ag at 2.91 to 3.07 Å [1 more O at 3.58 Å]", "Ge": "4 O (1 at 1.76 and 3 at 1.77 Å) [GeO₄ tetrahedron, angles 106 to 112°]", "O1 and O2": "1 Ge at 1.77 Å and 4 Ag at 2.25 to 2.54 Å", "O3": "1 Ge at 1.77 Å and 4 Ag at 2.22 to 2.73 Å", "O4": "1 Ge at 1.76 Å and 5 Ag (3 at 2.31 to 2.41 and 2 at 2.97 to 2.99 Å)"}, "shortest_distances_of_other_pairs_Å": {"Ag–Ge": 3.16}, "lowest_mixture_of_other_formulas": [{"formula": "Ag4GeO4", "space_group": "P4_2/n", "share_of_atoms": 0.45, "formation_energy_eV_per_atom": -0.717, "structure_is_by_analogy": true}, {"formula": "Ag3O", "space_group": "P-31m", "share_of_atoms": 0.4, "formation_energy_eV_per_atom": -0.128, "structure_is_from": "the Materials Project"}, {"formula": "GeO2", "space_group": "P4_2/mnm", "share_of_atoms": 0.15, "formation_energy_eV_per_atom": -1.818, "structure_is_from": "the Materials Project"}], "energy_above_that_mixture_meV_per_atom": -5}, "measured": ["Measured at an unlisted temperature: a = 6.369 Å, b = 9.910 Å, c = 11.088 Å and β = 123.66° (Angewandte Chemie (German Edition) 104, 618, 1992; COD 1509922). The relaxed volume is 0.1% smaller. In the measured cell, the relaxed fractional coordinates put every atom within 0.24 Å of its measured place.", "Measured: volume 14.56 Å³/atom (diffraction)."], "notes_on_the_results": {"notes": ["DFT reaches this structure both by itself and after a learned potential has taken the relaxation's first steps. No distortion of lower symmetry was looked for, except any that an order of spins or orbitals brings, so the crystal may be unstable against one.", "Through its 2 to 5 O, each Ag shares edges with 0 to 3 Ag and 0 to 2 Ge, and corners with 4 to 11 Ag (Ag–O–Ag 67 to 161°) and 1 to 3 Ge. Through its 4 O, Ge shares edges with 3 Ag, and corners with 11 Ag.", "The Ag₄GeO₄ in the mixture lies 17 meV per atom below a measured form, which is in space group P-1 (COD 8103406).", "The relaxed crystal is itself among the listed phases, one from the Materials Project, and the Materials Project or the COD lists a sample in its space group.", "No moments survive from a start with parallel spins.", "The band gap is indirect, from the zone-boundary point k = (0.5, 0, 0) to the zone-boundary point k = (0, 0.5, 0.5). The least direct gap lies at the zone-boundary point k = (0, 0.5, 0.5). Here k is in the reciprocal axes of the conventional cell."]}, "run_times": {"relaxation_and_ground_state": ["The learned potential PET-MAD, first guess at the structure, which DFT may not use (40 atoms): 18 s on 4 vCPUs (AMD EPYC).", "r²SCAN single point, 3 runs (40 atoms): from 22 s (16 k-points, spin-polarised) to 61 s (72 k-points) on 16 vCPUs, summing to 1.8 min.", "r²SCAN relaxation, 2 runs (40 atoms, 5 steps): 21 s (12 k-points) and 25 s (16 k-points) on 16 vCPUs (AMD EPYC).", "r²SCAN single point with band energies, 2 runs (40 atoms, 16 k-points): 36 s (bands at 69 k-points) and 60 s (bands at 41 k-points) on 16 vCPUs (AMD EPYC).", "Together these used 68 vCPU-minutes."]}}